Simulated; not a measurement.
{"formula": "BaMoO4", "space_group": "I4_1/a", "property": "the elastic constants, and the bulk, shear and Young's moduli", "method": {"name": "small strains, starting from the crystal as relaxed in revPBE+D3", "program": "our DFT code", "run_in": "revPBE+D3", "as_run": ["Our DFT code strained the relaxed crystal, in revPBE+D3."], "in_general": "The cell is strained slightly along each independent direction, its atoms are relaxed, and the elastic constants are read from the stresses, in the ground state's own method and magnetic order. The moduli are Hill's means for a dense polycrystal at 0 K. They say how a perfect crystal gives at first, and nothing of when it yields or breaks. Our DFT code, VASP or ABINIT gives the forces and stresses, and our own scripts fit the constants to them. Outside our DFT code they also relax the atoms, and they correct VASP's stress for its cutoff."}, "notes": ["Our DFT code strained the relaxed crystal, in revPBE+D3."], "structure": {"origin_choice": 2, "cell": {"a": 5.634, "c": 12.838}, "sites": [["Ba", "4a", 0, 0.25, 0.125], ["Mo", "4b", 0, 0.25, 0.625], ["O", "16f", 0.1202, 0.0164, 0.7024]], "relaxed_in": "revPBE+D3", "starting_structure": "a measured one from the Crystallography Open Database"}, "values": {"bulk_modulus_in_GPa": 57, "shear_modulus_in_GPa": 24, "Young's_modulus_in_GPa": 64}, "notes_on_the_results": {"notes": ["Elastic constants in GPa (atoms relaxed under strains of about 1%, x along a and y in the plane of a and b): C₁₁ = 88.7, C₁₂ = 48.6, C₁₃ = 39.7, C₃₃ = 78.8, C₄₄ = 27.2, C₆₆ = 30.7, C₁₆ = −9.9.", "A polycrystal, by Hill's mean: bulk modulus 56.6 GPa, shear modulus 24.3 GPa, Young's modulus 63.9 GPa, Poisson's ratio 0.31."]}, "run_times": {"this_calculation": ["Our DFT code, revPBE+D3 relaxation in a fixed cell for the elastic constants, 4 runs (12 atoms, 5×5×5 k-mesh, 6 steps): 14 to 30 s each on 16 vCPUs (AMD EPYC), summing to 89 s.", "Our DFT code, revPBE+D3 relaxation in a fixed cell for the elastic constants (12 atoms, 5×5×5 k-mesh, 1 step): 4 s on 4 vCPUs (AMD EPYC).", "Together these used 24 vCPU-minutes."]}}